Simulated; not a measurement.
{"material": "amorphous Al₉₁Si₉ oxide", "nominal_atomic_percent": {"Al": 35.76, "O": 60.71, "Si": 3.54}, "how_its_cells_were_made": "The learned potential PET-MAD-S 1.6 cooled 6 melts of about 100 atoms (starting temperature 3100 to 3400 K) at 69 to 75 K/ps, with its pressure corrected to DFT's, to 45% of their starting temperature, and then to 300 K in a few ps. VASP, in r²SCAN+rVV10 without spin, then relaxed each glass's atoms and volume at 0 K. Springs kept the hot anions from pairing. So fast a quench leaves more disorder than a real glass has, and the composition may really crystallise or unmix.", "cell": "Number 1 of 6. One cell's values scatter about the glass's.", "atoms_in_the_cell": {"Al": 36, "O": 62, "Si": 4}, "structure": {"method": "A learned potential's quench, last relaxed in r²SCAN+rVV10 by our DFT code.", "cubic_cell_side_angstrom": 10.328, "positions_angstrom": {"Al": [[10.06, 5.76, 7.88], [8.18, 1.24, 8.84], [1.77, 10.26, 2.47], [0.35, 2.7, 4.08], [1.73, 6.38, 10.08], [8.09, 4.17, 8.74], [1.35, 7.55, 6.91], [2.86, 3.36, 0.01], [5.49, 10.11, 8.78], [2.68, 0.29, 7.53], [2.99, 8.97, 4.96], [3.44, 2.49, 2.97], [3.55, 8.69, 9.91], [4.41, 10.06, 1.7], [0.59, 0.21, 5.32], [8.57, 9.43, 0.3], [1.01, 2.73, 7.09], [10.0, 6.13, 4.54], [9.52, 1.17, 1.61], [2.61, 5.15, 3.75], [7.99, 0.72, 5.73], [4.66, 6.49, 1.43], [6.6, 6.36, 4.32], [5.54, 4.08, 2.02], [9.47, 9.11, 7.75], [1.88, 7.43, 2.51], [5.19, 4.99, 9.12], [1.06, 0.48, 9.63], [6.02, 3.04, 5.01], [5.21, 2.43, 8.15], [7.6, 6.63, 6.84], [8.69, 8.9, 3.54], [0.23, 3.64, 9.72], [4.55, 7.25, 7.06], [8.33, 4.17, 5.52], [9.45, 6.67, 1.57]], "O": [[5.04, 2.95, 3.58], [4.2, 5.53, 7.59], [2.45, 0.09, 5.76], [9.7, 2.99, 0.85], [3.73, 5.17, 5.08], [8.28, 6.41, 5.14], [5.23, 5.11, 0.52], [9.02, 5.14, 2.22], [9.16, 2.4, 3.02], [9.15, 10.03, 4.82], [0.79, 7.1, 1.09], [0.15, 1.97, 5.73], [7.11, 3.39, 1.67], [5.03, 3.23, 6.47], [5.74, 5.81, 2.83], [4.54, 8.77, 4.31], [1.26, 6.21, 3.75], [1.55, 2.25, 9.98], [0.76, 0.37, 1.1], [3.23, 6.24, 2.43], [6.42, 3.81, 8.64], [2.98, 7.76, 6.28], [4.69, 8.53, 8.29], [9.03, 2.71, 8.67], [1.67, 4.67, 0.05], [7.03, 8.25, 3.84], [9.32, 5.18, 9.56], [2.96, 8.91, 1.49], [8.87, 9.8, 2.06], [2.53, 3.34, 6.52], [0.58, 4.15, 7.98], [8.38, 0.88, 0.21], [7.07, 9.13, 9.43], [2.31, 9.61, 9.01], [3.84, 3.29, 1.48], [5.86, 10.22, 2.59], [3.31, 0.82, 2.58], [8.37, 4.97, 7.16], [2.03, 3.43, 3.56], [4.27, 0.88, 7.83], [6.42, 0.15, 5.19], [9.92, 9.6, 9.38], [6.78, 4.59, 4.8], [8.27, 7.57, 0.53], [6.47, 1.25, 8.58], [7.63, 2.46, 5.63], [1.77, 8.83, 3.67], [6.5, 6.45, 8.87], [0.36, 6.31, 6.21], [0.49, 9.08, 6.61], [6.01, 6.97, 6.09], [8.5, 0.22, 7.36], [4.05, 3.46, 9.06], [9.86, 4.27, 4.68], [0.88, 0.95, 3.64], [8.8, 7.5, 7.74], [9.55, 7.44, 3.2], [3.38, 6.94, 10.15], [5.63, 7.8, 0.78], [4.6, 10.15, 10.31], [1.08, 6.87, 8.52], [1.18, 1.15, 7.88]], "Si": [[5.94, 9.49, 4.01], [8.66, 3.61, 1.94], [6.8, 7.6, 10.01], [3.76, 4.33, 6.45]]}}, "density": {"method": "The volume that VASP's r²SCAN+rVV10 gave after the learned potential's quench.", "known_error": "It was 4% from the measured density (root mean square) in 45 oxide glasses and dense films.", "g_per_cm3": 3.13}, "thermal_conductivity": {"method": "Calculated by the harmonic theory of Allen and Feldman, in r²SCAN+rVV10 without spin, by our plane-wave PAW DFT code. That relaxed the cell's atoms again at its volume, to 0.003 eV/Å, and found its force constants by perturbation theory, at 500 eV and Γ. They were interpolated to 4×4×4 wavevectors, with the long-ranged forces of the Born charges. A mode's diffusivity sums its couplings to the others by the heat flux, and we gave that sum's delta function a Gaussian's standard deviation of 1.5 meV, which is four spacings of the lower half of the modes. The modes have Bose–Einstein statistics, and the structure is frozen at every temperature. Anharmonicity, the long free paths of sound waves, any electrons' heat and a film's interfaces are left out.", "known_error": "It usually reads low, and it failed its check on films. For about 55 bulk oxide glasses at room temperature, it gave a median 0.8 of the measured value, and 0.65 to 1.1 for eight in ten. About a quarter of those were measured as diffusivities, which we multiplied by our own heat capacities. For 19 oxide and nitride films the median was 0.8 too, but that range was 0.5 to 1.6, and it predicted the changes between one laboratory's films no better than assuming none. In–Zn and In–Ga–Zn oxides read 0.45 to 0.75, and no oxide of Hf or Zr could be checked. Other temperatures are nearly unchecked, and the cold values can be much lower still, as Si₃N₄'s was at 100 K.", "at_300_k_w_per_m_k": 1.46, "along_x_y_and_z_at_300_k_w_per_m_k": [1.48, 1.57, 1.35], "by_temperature_w_per_m_k": {"100 K": 0.548, "150 K": 0.878, "200 K": 1.13, "250 K": 1.32, "300 K": 1.46, "400 K": 1.65, "500 K": 1.75, "600 K": 1.82}}, "dielectric_response": {"method": "Perturbation theory in r²SCAN+rVV10 by our DFT code, on a shifted 2×2×2 mesh, with the ions' part from the harmonic modes at Γ. One soft mode can dominate that part in a cell.", "known_error": "These weren't themselves checked against measurements. In 356 oxide cells both constants were a median 2% above those of a method in VASP, whose static constant erred by about 25% against measured oxides. That one was 1.6 to 1.8 times too high for five of nine films with much La or Zr, and only 0.4 to 0.6 of the four highest measured constants, those of Nb₂O₅, SrTa₂O₆, LaLuO₃ and a bismuth borate.", "electronic_dielectric_constant": 2.78, "static_dielectric_constant": 8.06, "mean_born_charges_e": {"Al": 2.78, "O": -1.82, "Si": 3.14}}, "run_times": ["r²SCAN+rVV10 relaxation, perturbation theory with a field and Allen–Feldman sums in our DFT code (102 atoms): 342 s on 16 vCPUs (AMD EPYC)."]}